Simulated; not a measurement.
{"formula": "SrAg3As2", "space_group": "C2/m", "property": "vacancy", "of": {"defect": "Ag vacancy", "site": ["Ag", "4i", 0.3112, 0, 0.559], "charge": 0}, "method": {"name": "r²SCAN supercell, relaxed in a fixed cell", "program": "dft", "known_error": "In 25 pure metals the vacancy's energy was 0.3 eV from the measured one on average and up to 1.1 eV off; no alloy or metallic compound was checked, and of magnetic compounds only two oxides, whose O vacancies were 0.3 and 0.9 eV too high."}, "notes": ["It is in a supercell of 72 atoms that repeats every 10.8 Å.", "An element's sites are numbered in the order in which the structure lists them."], "caution": "Some of these results are doubtful; see the notes after them.", "structure": {"cell": {"a": 16.483, "b": 4.393, "c": 7.915, "beta": 115.71}, "sites": [["Sr", "4i", 0.1444, 0, 0.0617], ["Ag", "4i", 0.0538, 0, 0.3945], ["Ag", "4i", 0.3112, 0, 0.559], ["Ag", "4i", 0.4001, 0, 0.3186], ["As", "4i", 0.2012, 0, 0.7215], ["As", "4i", 0.4829, 0, 0.8274]], "relaxed_in": "r²SCAN", "starting_structure": "a calculated one from the Alexandria database"}, "values": {"formation_energy_with_its_atom_put_in_its_element_eV": 0.13, "the_same_with_no_atom_moved_eV": 0.39, "element_as": "fcc Ag (space group Fm-3m)", "change_of_net_moment_muB": 0.0}, "ground_state": {"method": "r²SCAN", "program": "dft", "energy_above_hull_meV_per_atom": 29, "magnetic_order": "none"}, "notes_on_the_results": {"notes": ["Of the sites that DFT relaxed, the cheapest is Ag2.", "Relaxing moves the nearest atoms: 4 As by between 0.13 Å inwards and 0.02 Å outwards; 5 Ag by 0.05 to 0.51 Å inwards. The only distance that shortens by 0.4 Å or more, to under 3.6 Å, is Ag–Ag, from 4.39 to 3.48 Å.", "A learned potential (PET-OMat) gave DFT its first guesses, and found no other low minimum by pushing the atoms around this vacancy. From the undistorted crystal, DFT reached the same energy. Also relaxed: Ag1, 0.13 eV higher (its largest move is Ag's 0.19 Å); Ag3, 0.17 eV higher (its largest move is Ag's 0.29 Å). Part of that comparison is only on the relaxation's coarser k-points.", "The crystal lies above a mixture that has elemental Ag, so Ag's chemical potential in it may be above the element's, which would raise the energy by as much."]}, "run_times": {"this_property": ["The learned potential PET-OMat, relaxations of a supercell with a vacancy (71 atoms, 3 defect positions): 59 s on 16 vCPUs (Intel Xeon).", "r²SCAN relaxation in a fixed cell, 6 runs (12 k-points): from 70 s (71 atoms, 6 steps) to 2.6 min (71 atoms, 5 steps) on 16 vCPUs, summing to 12 min.", "r²SCAN single point, 16 runs: from 34 s (71 atoms, 12 k-points) to 9.7 min (71 atoms, 120 k-points) on 16 vCPUs, summing to 41 min.", "r²SCAN single point (12 atoms, 72 k-points): 18 s on 4 vCPUs (Intel Xeon).", "Together these used 14 vCPU-hours.", "Its runs, timed or not, include those on the perfect crystal, but not any shared ones behind its element's energy."]}}